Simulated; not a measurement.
{"formula": "Ba2CaIn2O6", "space_group": "I4/mmm", "property": "elastic stiffness", "method": {"name": "r²SCAN, from the stresses under strains of about 1% with the atoms relaxed, at 0 K", "program": "dft", "known_error": "In our tests of r²SCAN on semiconductors and insulators without moments, the bulk modulus was typically 6% from the measured one (167 crystals), and the shear modulus 4%, mostly too high (57)."}, "notes": ["The constants are the independent ones, in Voigt's notation, with x along a and y in the plane of a and b.", "The first three moduli are a polycrystal's, as Hill's means of Reuss's and Voigt's bounds, and they give the sound speeds and the Debye temperature. The hydrostatic bulk modulus is a single crystal's, in the limit of zero pressure. The minimum conductivity is Cahill's estimate of what vibrations alone would carry in the same solid fully disordered, at high temperature, and isn't the crystal's.", "An elastically stable crystal can still have unstable vibrations.", "The remaining notes are on the crystal's structure and ground state.", "The gap of an oxide of Zn, Cd, In or tetravalent Sn in r²SCAN is often half the real one."], "values": {"bulk_modulus_GPa": 108, "shear_modulus_GPa": 45.4, "young_modulus_GPa": 120, "poisson_ratio": 0.32, "elastically_stable": true, "elastic_constants_GPa": {"C11": 186, "C12": 112, "C13": 55.1, "C33": 169, "C44": 29.2, "C66": 84.6}, "density_g_per_cm3": 6.05, "hydrostatic_bulk_modulus_GPa": 107, "bulk_modulus_bounds_GPa": [107, 110], "shear_modulus_bounds_GPa": [40.9, 49.9], "universal_anisotropy_index": 1.1, "bulk_over_shear_modulus": 2.38, "young_moduli_along_x_y_z_GPa": [115, 115, 149], "linear_compressibilities_along_x_y_z_per_TPa": [2.57, 2.57, 4.23], "longitudinal_sound_speed_km_per_s": 5.28, "transverse_sound_speed_km_per_s": 2.74, "mean_sound_speed_km_per_s": 3.07, "debye_temperature_K": 362, "minimum_lattice_thermal_conductivity_W_per_m_K": 0.94}, "structure": {"cell": {"a": 4.124, "c": 20.668}, "sites": [["Ba", "4e", 0, 0, 0.1803], ["Ca", "2a", 0, 0, 0], ["In", "4e", 0, 0, 0.4074], ["O", "4e", 0, 0, 0.3054], ["O", "8g", 0, 0.5, 0.0725]], "relaxed_in": "r²SCAN", "starting_structure": "a calculated one from the Open Quantum Materials Database"}, "ground_state": {"method": "r²SCAN", "program": "dft", "energy_above_hull_meV_per_atom": 35, "magnetic_order": "none"}, "run_times": {"this_property": ["r²SCAN relaxation in a fixed cell for the elastic constants, 2 runs (11 atoms, 100 k-points, 5 steps): 13 to 15 s each on 16 vCPUs (AMD EPYC).", "r²SCAN relaxation in a fixed cell for the elastic constants, 3 runs (11 atoms, 100 k-points): from 10 s (2 steps) to 23 s (5 steps) on 4 vCPUs (AMD EPYC), summing to 54 s.", "Together these used 11 vCPU-minutes."]}}